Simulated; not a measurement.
{"formula": "ZrTiAs2", "space_group": "P-6m2", "property": "relaxed structure and formation energy", "method": {"name": "r²SCAN", "program": "dft", "known_error": "On compounds other than oxides and halides in our tests, it missed measured formation enthalpies by 0.06 eV per atom and volumes by 1.6% on average. Its competing phases and elements may have used any of our builds. Put on one zero, their energies agreed within 0.13 meV per atom in nine of ten, but about one magnetic run in fifty ended in another state."}, "notes": ["A learned potential took the relaxation's first steps, and DFT finished it. No distortion of lower symmetry was looked for, except any that an order of spins or orbitals brings, so the crystal may be unstable against one.", "The hull is built from a list of measured and predicted phases of these elements, in the same method. Most of those were relaxed by a learned potential and then loosely by DFT, which in a few left the potential's cell as it was.", "In our tests the cohesive energies of 22 transition metals missed by 0.4 eV per atom on average, and a compound carries its elements' errors in proportion.", "The states at the Fermi level are averaged over about 0.1 eV.", "A label such as As1 counts that element's sites, in the structure's order."], "structure": {"cell": {"a": 3.741, "c": 12.456}, "sites": [["Zr", "2g", 0, 0, 0.3605], ["Ti", "2h", "1/3", "2/3", 0.1264], ["As", "1a", 0, 0, 0], ["As", "1d", "1/3", "2/3", 0.5], ["As", "2i", "2/3", "1/3", 0.2338]], "relaxed_in": "r²SCAN", "before_relaxation": {"source": "a calculated one from the Open Quantum Materials Database", "space_group": "P-6m2", "cell": {"a": 3.747, "c": 12.5}, "sites": [["Zr", "2g", 0, 0, 0.36], ["Ti", "2h", "1/3", "2/3", 0.1263], ["As", "1a", 0, 0, 0], ["As", "1d", "1/3", "2/3", 0.5], ["As", "2i", "2/3", "1/3", 0.2325]]}}, "values": {"formation_energy_eV_per_atom": -1.186, "energy_above_hull_meV_per_atom": 10, "cohesive_energy_eV_per_atom": 5.21, "band_gap_eV": 0.0, "states_at_fermi_level_per_eV_per_atom": 0.41, "unenhanced_sommerfeld_coefficient_mJ_per_K2_per_mol_of_atoms": 0.97, "density_g_per_cm3": 6.36, "volume_Å3_per_atom": 18.87, "magnetic_order": "none", "dimensions_of_bonding": 3, "is_polar": false, "nearest_neighbours_Å": {"Ti–As": 2.54, "Zr–As": 2.68}, "neighbours": {"Zr": "6 As (3 at 2.68 and 3 at 2.77 Å), 7 Zr (1 at 3.47 and 6 at 3.74 Å) and 3 Ti at 3.63 Å [ZrAs₆ octahedron, angles 85 to 93°]", "Ti": "6 As (3 at 2.54 and 3 at 2.67 Å), 1 Ti at 3.15 Å and 3 Zr at 3.63 Å [TiAs₆ octahedron, angles 88 to 95°]", "As1": "6 Ti at 2.67 Å", "As2": "6 Zr at 2.77 Å", "As3": "3 Ti at 2.54 Å and 3 Zr at 2.68 Å"}, "lowest_mixture_of_other_formulas": [{"formula": "TiAs", "space_group": "P6_3/mmc", "share_of_atoms": 0.5, "formation_energy_eV_per_atom": -1.06, "structure_is_from": "the Materials Project"}, {"formula": "ZrAs", "space_group": "P6_3/mmc", "share_of_atoms": 0.5, "formation_energy_eV_per_atom": -1.332, "structure_is_from": "the Materials Project"}], "energy_above_that_mixture_meV_per_atom": 10}, "notes_on_the_results": {"notes": ["Through its 6 As, Zr shares a face with 1 Zr, edges with 6 Zr and 3 Ti, and corners with 6 Zr (Zr–As–Zr 134°) and 3 Ti. Through its 6 As, Ti shares a face with 1 Ti, edges with 3 Zr and 6 Ti, and corners with 3 Zr and 6 Ti (Ti–As–Ti 132°).", "The formation energy is relative to ω-Zr (lower in r²SCAN than its usual form), ω-Ti (lower in r²SCAN than its usual form) and black As (not its usual form).", "Another structure of this formula, one from OQMD in space group P6_3mc, lies 1 meV per atom below the crystal, which counts as a tie, and has nearly the same volume.", "No lower state came from starting with parallel or opposed spins."]}, "run_times": {"relaxation_and_ground_state": ["The learned potential PET-MAD, first guess at the structure, which DFT may not use (8 atoms): 12 s on 4 vCPUs (AMD EPYC).", "r²SCAN single point, 8 runs (8 atoms): from 11 s (300 k-points, spin-polarised, light settings) to 33 s (676 k-points) on 4 vCPUs, summing to 2.8 min.", "r²SCAN single point, 3 runs (16 atoms, spin-polarised, light settings): from 11 s to 19 s (both of those: 200 k-points) on 16 vCPUs (AMD EPYC), summing to 48 s.", "r²SCAN relaxation (8 atoms, 300 k-points, 5 steps): 28 s on 4 vCPUs (Intel Xeon).", "r²SCAN single point with band energies (8 atoms, 484 k-points, bands at 144 k-points): 67 s on 4 vCPUs (Intel Xeon).", "Together these used 31 vCPU-minutes."]}}